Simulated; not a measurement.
{"formula": "PtO2", "space_group": "P6_3mc", "property": "Raman spectrum", "method": {"name": "harmonic modes at Γ, from force constants by displacements in r²SCAN+rVV10, and Born charges and Raman tensors by perturbation theory in r²SCAN, with Placzek's formula for a powder's areas at 532 nm and 300 K, off resonance", "program": "The DFT code, with our own scripts for the modes, their symmetries and their areas", "known_error": "In our tests on 40 insulators, half of 110 measured Raman lines were met within 1.4%, and nine in ten within 7%; the line of largest area was the one that is measured strongest in 8 of 10 crystals (whose spectra we took from memory), and no efficiency was set against a measured one."}, "notes": ["Strongest means of largest area. Widths aren't calculated, and a narrow line may stand taller.", "Only a few kinds of bond are examined in naming a mode's motion, so it may also stretch others.", "Stability away from Γ wasn't calculated.", "The values leave out spin–orbit coupling.", "The remaining notes are on the crystal's structure and ground state.", "In our tests on compounds of Rh, Ir, Pd, Pt or Au with oxygen or a halogen, the gap in r²SCAN+rVV10 was typically 30 to 50% narrower than HSE06's, which may itself be too wide."], "caution": "Some of these results are doubtful; see the notes after them.", "structure": {"cell": {"a": 3.118, "c": 8.246}, "sites": [["Pt", "2b", "1/3", "2/3", 0], ["O", "2a", 0, 0, 0.1133], ["O", "2b", "1/3", "2/3", 0.387]], "relaxed_in": "r²SCAN+rVV10", "starting_structure": "a calculated one from the Materials Project"}, "values": {"lines_allowed_by_symmetry": 7, "strongest_line_cm-1": 525, "strongest_line_percent_of_area": 62, "strongest_line_efficiency_1e-9_per_cm_per_sr": 1500, "total_efficiency_1e-9_per_cm_per_sr": 2500, "lines": [{"frequency_cm-1": 36, "symmetry": "E2", "area_percent_of_strongest": null, "kinetic_energy_and_motion": "Pt 87%"}, {"frequency_cm-1": 525, "symmetry": "A1", "area_percent_of_strongest": 100, "kinetic_energy_and_motion": "O 100%"}, {"frequency_cm-1": 554, "symmetry": "E2", "area_percent_of_strongest": 18, "kinetic_energy_and_motion": "O 100%; stretches Pt–O"}, {"frequency_cm-1": 557, "symmetry": "E1", "area_percent_of_strongest": 22, "kinetic_energy_and_motion": "O 93%; stretches Pt–O"}, {"frequency_cm-1": 565, "symmetry": "E1", "area_percent_of_strongest": 19, "kinetic_energy_and_motion": "O 93%; stretches Pt–O"}, {"frequency_cm-1": 573, "symmetry": "E2", "area_percent_of_strongest": 1, "kinetic_energy_and_motion": "O 87%; stretches Pt–O"}, {"frequency_cm-1": 580, "symmetry": "A1", "area_percent_of_strongest": "<1", "kinetic_energy_and_motion": "O 86%"}], "optical_modes_by_where_symmetry_allows_them": {"Raman": "3E2", "Raman and infrared": "2A1 + 2E1", "neither Raman nor infrared": "3B1"}, "mean_electronic_permittivity": 7.6}, "ground_state": {"method": "r²SCAN+rVV10", "program": "dft", "energy_above_hull_meV_per_atom": 73, "magnetic_order": "none"}, "notes_on_the_results": {"notes": ["Its lines under 50 cm⁻¹ aren't counted among the strongest, in the shares or in the efficiencies. They lie close to the laser's own line, and their areas go nearly as the inverse square of an unsure frequency. As calculated, and in percent of the strongest line above 50 cm⁻¹, the area is 13 at 36 cm⁻¹.", "In the vibration at 525 cm⁻¹, with the largest move of an atom taken as 0.1 Å, the first-order changes of length include +0.04 to +0.05 Å for Pt–O (2.03 Å long).", "For the three strongest lines above 50 cm⁻¹, the sites with at least 15% of the kinetic energy are: O1 (52%) and O2 (48%) in the A1 line at 525 cm⁻¹; O1 (93%) in the E1 line at 557 cm⁻¹; O2 (93%) in the E1 line at 565 cm⁻¹. An element's sites are numbered in the structure's order.", "With a least direct gap of only 2.31 eV in r²SCAN+rVV10, the Raman strengths are rough, and in our test a gap of 1.2 eV gave ZnO the wrong strongest line. They grow fast as a gap narrows, so any error in the gap shows in them, and a laser of 2.33 eV that is near the real gap, or above it, gives other strengths, by resonance.", "Polar modes are given at their transverse frequencies, with only the Raman area that is scattered within about 15 cm⁻¹ of those. Their longitudinal and oblique waves scatter at other frequencies, up to 651 cm⁻¹, and are left out of the lines, the total and the shares.", "The remaining notes are on the crystal's structure and ground state.", "The crystal lies 73 meV per atom above another structure of this formula, a measured one (COD 1530633) in space group Pnnm."]}, "run_times": {"this_property": ["r²SCAN+rVV10 finite-difference Γ-point phonons with their ground state (6 atoms, 324 k-points): 18 s on 16 vCPUs (Intel Xeon).", "r²SCAN DFPT permittivity and Born charges with their ground state (6 atoms, 324 k-points, further k-points of its own for the field's response): 10 s on 4 vCPUs (AMD EPYC).", "r²SCAN DFPT Raman tensors and χ⁽²⁾ with their ground state (6 atoms, 192 k-points, further k-points of its own for the field's response): 27 s on 16 vCPUs (Intel Xeon).", "Together these used 13 vCPU-minutes."]}}